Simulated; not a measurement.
{"formula": "InF2", "space_group": "C2/c", "property": "large polarons", "method": {"name": "r²SCAN, by Fröhlich's model and Feynman's solution of it, from the band masses, the Born charges and the vibrations at Γ", "program": "dft", "known_error": "In our tests on six simple semiconductors and halides, the electrons' coupling lay within 20% of the value that follows from measurements in five (listed by Devreese, arXiv:cond-mat/0004497) and was half of it in CuCl (whose measured phonon we took from memory), and holes, edges of d or f bands and compounds of Pb, Bi or Po weren't tested."}, "notes": ["Spin–orbit coupling is left out. Where an edge is made of the levels of In, other than s levels, it can change that carrier's mass severalfold, and the other values change with the mass.", "Masses are in electron masses, at the polar phonons' energy from each band edge, and α is the Fröhlich coupling. The model leaves out short-range forces, which can trap a carrier whatever its α.", "Here k is in the reciprocal vectors of the cell that is given.", "The remaining notes are on the crystal's structure and ground state.", "The gap of a halide in r²SCAN is typically 25 to 35% too narrow, by our tests."], "caution": "Some of these results are doubtful; see the notes after them.", "structure": {"cell": {"a": 13.382, "b": 5.287, "c": 5.829, "beta": 106.36}, "sites": [["In", "4c", 0.25, 0.25, 0], ["In", "4e", 0, 0.2457, 0.25], ["F", "8f", 0.1045, 0.405, 0.9522], ["F", "8f", 0.2037, 0.0633, 0.6682]], "relaxed_in": "r²SCAN", "starting_structure": "a calculated one from the Alexandria database"}, "values": {"electron_frohlich_coupling": 3.86, "electron_polaron_binding_meV": 122, "electron_polaron_mass_m_e": 1.3, "hole_frohlich_coupling": 5.98, "hole_polaron_binding_meV": null, "hole_polaron_mass_m_e": null, "mean_longitudinal_polar_phonon_meV": 30}, "ground_state": {"method": "r²SCAN", "program": "dft", "energy_above_hull_meV_per_atom": 0, "magnetic_order": "none"}, "notes_on_the_results": {"notes": ["ε∞ is 3.28 and ε₀ is 15.2, and 1/ε∞ − 1/ε₀, as a mean over directions, is 0.235. The longitudinal polar modes that screen most lie between 13 and 64 meV. One mean stands for them only roughly.", "Electrons, at the zone-boundary point k = (1, 0, 0): the conductivity mass is 0.53, and α uses ⟨√m⟩² = 0.53. Summed over the polar modes, α is 3.86, and with a mean phonon of 30 meV the length √(ħ/2mω) is 15.5 Å. The polaron is bound by 122 meV, and its mass is 1.3.", "Holes, at the zone-boundary point k = (1, 0, 0): the conductivity mass is 1.1, and α uses ⟨√m⟩² = 1.3. Summed over the polar modes, α is 5.98, and with a mean phonon of 31 meV the length √(ħ/2mω) is 9.7 Å. The polaron is bound by 204 meV, and its mass is 29. With the band's anisotropy, the coupling is taken to add to the polaron's mass as α = 7.79 would in a round band. By direction and band, the masses run from about 0.53 to 5.8 or more, so one mass stands for them only roughly. The polaron's binding and mass count as no value, since so strongly coupled a carrier may well trap itself and hop, which a large polaron's model doesn't describe.", "With so narrow a calculated gap, ε∞ and a light band's mass can be far off, and the polarons' values with them."]}, "run_times": {"this_property": ["r²SCAN DFPT Γ-point phonons, permittivity and Born charges with their ground state (12 atoms, 120 k-points, further k-points of its own for the field's response): 67 s on 16 vCPUs (AMD EPYC).", "r²SCAN single point with band energies (12 atoms, 48 k-points, bands at 105 k-points): 7 s on 16 vCPUs (AMD EPYC).", "r²SCAN single point with band energies, 2 runs (12 atoms, 48 k-points): 7 s (bands at 6 k-points) and 7 s (bands at 10 k-points) on 4 vCPUs (AMD EPYC).", "Together these used 21 vCPU-minutes."]}}